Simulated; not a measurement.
{"formula": "SrCaIn4O8", "space_group": "R3m", "property": "band gap", "method": {"name": "HSE06, without phonons or spin–orbit coupling, but for the values that name the coupling", "program": "dft", "known_error": "In our tests on 31 oxides and halides of Zn, Cd, Ga, In, Ge, Sn or Sb, HSE06's gap was nearly always narrower than the measured one, by 0.55 eV on average."}, "notes": ["HSE06's band edges were sought on its k-mesh, at points where the ground state's bands lie at or near their edges, and where its own levels pointed to a narrower gap. So a place that symmetry doesn't fix is usually taken from those bands, and is only rough.", "Coordinates of k are in the reciprocal axes of the conventional cell."], "values": {"band_gap_eV": 2.23, "gap_type": "indirect, but nearly direct", "valence_top_at": "near k = (0, 0.36, 1.5)", "conduction_bottom_at": "Γ", "least_direct_gap_eV": 2.24, "least_direct_gap_at": "Γ", "band_gap_with_spin_orbit_eV": 2.22}, "structure": {"cell": {"a": 6.607, "c": 16.298}, "sites": [["Sr", "3a", 0, 0, 0], ["Ca", "3a", 0, 0, 0.3765], ["In", "3a", 0, 0, 0.7591], ["In", "9b", 0.1633, 0.8367, 0.2121], ["O", "3a", 0, 0, 0.1429], ["O", "3a", 0, 0, 0.6235], ["O", "9b", 0.1592, 0.8408, 0.4697], ["O", "9b", 0.1865, 0.8135, 0.9494]], "relaxed_in": "r²SCAN", "starting_structure": "a calculated one from the Alexandria database"}, "ground_state": {"method": "r²SCAN", "program": "dft", "energy_above_hull_meV_per_atom": 104, "band_gap_eV": 1.26, "magnetic_order": "none"}, "notes_on_the_results": {"notes": ["The gap with spin–orbit coupling is HSE06's, less the 0.01 eV that the coupling takes from the gap in r²SCAN on this structure."]}, "run_times": {"this_property": ["HSE06 single point with band energies (14 atoms, 4×4×4 k-mesh, bands at 1 k-point): 25 s on 16 vCPUs (AMD EPYC).", "r²SCAN+SOC single point with band energies (14 atoms, 4×4×4 k-mesh, with a search for the band edges over many further k-points): 28 s on 16 vCPUs (AMD EPYC).", "Together these used 14 vCPU-minutes.", "Of these, the runs added for a study of the band edges with spin–orbit coupling (methods run: r²SCAN+SOC) used 7.5 vCPU-minutes.", "A calculation may also rest on runs that weren't added for it."]}}